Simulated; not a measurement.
{"series": "Core levels of the products of the adsorption of the compounds SiX4 on bare anatase TiO₂(101)", "what_changes": "the ligands", "about": "These values are gathered from the members' own records, and the series may have further members that aren't given here. A pair of members is compared in the methods that have both. The methods disagree on it if two put it in opposite orders, each by more than any stated margin, and it's otherwise too close to tell if one is within that margin. Signs are counted likewise. A percentage is null where the mean size is within the margin. Agreement between methods doesn't show that they're right.", "quantities": [{"quantity": "Si 2p3/2 binding energy from the clean face's vacuum level, in eV", "methods_and_checks": ["Plane-wave PAW DFT in VASP 6.6.1, as the difference of total energies with and without a core hole, corrected on a surface for the hole's periodic images. Each functional takes the same structure, which r²SCAN+rVV10 in our DFT code relaxed, mostly from a learned potential's proposal. Each element's binding energies are tied to one measured line, so the functionals' agreement on their size shows little, and it's their changes between members that test them. The runs have a frozen core, and on our test molecules r²SCAN's 2p shifts of Al, Si, P and S were on average 6 to 7% larger than all-electron PySCF's, by up to 0.6 eV, and some metals' were off by as large a share or more. A small shift whose initial- and final-state parts nearly cancel can be off by a larger one. A member with unlike atoms of an element gives the sort that its note names. Unless the quantity names an element, that atom can be of another element from one member to the next, as the one that binds comes first. Outside metals each face has its own zero, its vacuum level, so a change of binding energy between faces includes that of their potentials, and spectra wouldn't show it as it stands. Members can differ in their site and coverage, and their own records have the known errors."], "members": [{"member": "SiF4", "note": "2p3/2 of Si in F3Si, bonded to 3 F, and to O of the surface; its sort is unchecked against measurements", "r²SCAN": 109.46, "HSE06": 109.6, "PBEsol": 109.13}, {"member": "SiCl4", "note": "2p3/2 of Si in Cl3Si, bonded to 3 Cl, and to O of the surface; its sort is unchecked against measurements", "r²SCAN": 108.84, "HSE06": 108.98, "PBEsol": 108.57}], "agreement": {"margin": 0.1, "all methods": {"on_each_member's_sign": {"agree": 2, "disagree": 0}, "on_each_pair's_order": {"agree": 1, "disagree": 0}}, "HSE06 against r²SCAN": {"on_each_member's_sign": {"agree": 2, "disagree": 0}, "on_each_pair's_order": {"agree": 1, "disagree": 0}, "mean_difference": 0.14, "mean_absolute_difference_as_percent_of_the_mean_size": 0.1, "mean_absolute_difference_in_changes_between_members_as_percent_of_their_mean_size": 0.0}, "PBEsol against r²SCAN": {"on_each_member's_sign": {"agree": 2, "disagree": 0}, "on_each_pair's_order": {"agree": 1, "disagree": 0}, "mean_difference": -0.3, "mean_absolute_difference_as_percent_of_the_mean_size": 0.3, "mean_absolute_difference_in_changes_between_members_as_percent_of_their_mean_size": 9.7}}}, {"quantity": "shift of the named atom's line from the free molecule's, in eV", "methods_and_checks": ["Plane-wave PAW DFT in VASP 6.6.1, as the difference of total energies with and without a core hole, corrected on a surface for the hole's periodic images. Each functional takes the same structure, which r²SCAN+rVV10 in our DFT code relaxed, mostly from a learned potential's proposal. Each element's binding energies are tied to one measured line, so the functionals' agreement on their size shows little, and it's their changes between members that test them. The runs have a frozen core, and on our test molecules r²SCAN's 2p shifts of Al, Si, P and S were on average 6 to 7% larger than all-electron PySCF's, by up to 0.6 eV, and some metals' were off by as large a share or more. A small shift whose initial- and final-state parts nearly cancel can be off by a larger one. A member with unlike atoms of an element gives the sort that its note names. Unless the quantity names an element, that atom can be of another element from one member to the next, as the one that binds comes first. Outside metals each face has its own zero, its vacuum level, so a change of binding energy between faces includes that of their potentials, and spectra wouldn't show it as it stands. Members can differ in their site and coverage, and their own records have the known errors."], "members": [{"member": "SiF4", "note": "2p3/2 of Si in F3Si, bonded to 3 F, and to O of the surface; counted from free SiF4's Si bonded to 4 F; its sort is unchecked against measurements", "r²SCAN": -2.42, "HSE06": -2.38, "PBEsol": -2.46}, {"member": "SiCl4", "note": "2p3/2 of Si in Cl3Si, bonded to 3 Cl, and to O of the surface; counted from free SiCl4's Si bonded to 4 Cl; its sort is unchecked against measurements", "r²SCAN": -1.36, "HSE06": -1.3, "PBEsol": -1.42}], "agreement": {"margin": 0.1, "all methods": {"on_each_member's_sign": {"agree": 2, "disagree": 0}, "on_each_pair's_order": {"agree": 1, "disagree": 0}}, "HSE06 against r²SCAN": {"on_each_member's_sign": {"agree": 2, "disagree": 0}, "on_each_pair's_order": {"agree": 1, "disagree": 0}, "mean_difference": 0.05, "mean_absolute_difference_as_percent_of_the_mean_size": 2.6, "mean_absolute_difference_in_changes_between_members_as_percent_of_their_mean_size": 1.9}, "PBEsol against r²SCAN": {"on_each_member's_sign": {"agree": 2, "disagree": 0}, "on_each_pair's_order": {"agree": 1, "disagree": 0}, "mean_difference": -0.05, "mean_absolute_difference_as_percent_of_the_mean_size": 2.6, "mean_absolute_difference_in_changes_between_members_as_percent_of_their_mean_size": 1.9}}}, {"quantity": "shift from the substrate's own line, of a surface atom that the species has changed, in eV", "methods_and_checks": ["Plane-wave PAW DFT in VASP 6.6.1, as the difference of total energies with and without a core hole, corrected on a surface for the hole's periodic images. Each functional takes the same structure, which r²SCAN+rVV10 in our DFT code relaxed, mostly from a learned potential's proposal. Each element's binding energies are tied to one measured line, so the functionals' agreement on their size shows little, and it's their changes between members that test them. The runs have a frozen core, and on our test molecules r²SCAN's 2p shifts of Al, Si, P and S were on average 6 to 7% larger than all-electron PySCF's, by up to 0.6 eV, and some metals' were off by as large a share or more. A small shift whose initial- and final-state parts nearly cancel can be off by a larger one. A member with unlike atoms of an element gives the sort that its note names. Unless the quantity names an element, that atom can be of another element from one member to the next, as the one that binds comes first. Outside metals each face has its own zero, its vacuum level, so a change of binding energy between faces includes that of their potentials, and spectra wouldn't show it as it stands. Members can differ in their site and coverage, and their own records have the known errors."], "members": [{"member": "SiF4", "note": "2p3/2 of surface Ti bonded to 5 O, and to F of the species; the mean of 1 at -0.07 and 1 at 0.50 in r²SCAN; its own record has a doubt; its sort is unchecked against measurements. At least one line's energy was slow to settle, probably as electrons drifted into a level that the hole pulls down, so every functional's value may include some or all of that transfer.", "HSE06": 0.2, "PBEsol": 0.2}, {"member": "SiCl4", "note": "2p3/2 of surface Ti bonded to 5 O, and to Cl of the species; the mean of 2 at -0.18 and 1 at 0.17 in r²SCAN; its sort is unchecked against measurements", "r²SCAN": -0.06, "HSE06": -0.11, "PBEsol": -0.07}]}]}